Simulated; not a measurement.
{"material": "TiN(001) on TiSi(210) (FeB structure)", "family": "metal films on silicides and a germanide", "design": {"metal": "TiN(001)", "substrate": "TiSi(210)"}, "interface": "TiN(001) on TiSi(210) (FeB structure)", "metal_structure": "rock salt", "model": "A clean film on a clean face, at 0 K. It is strained to a common cell with at least six of its atoms to a layer, and never to a smaller one or a multiple of that, even where the two lattices match, so it usually meets the face at many different sites. The work of adhesion is the work to part them, or twice the metal's surface energy if that is less. The contact angle follows from it by the Young–Dupré equation.", "method": "r²SCAN+rVV10 with PAW at 450 eV, in the DFT code. The learned potential PET-MAD searched for the face's reconstruction and the film's placing, and DFT relaxed the lowest that it found, with the ceramic's lower half held and the film's outer layers rigid. There is no dipole correction. Each material's crystal and surface energy, and an insulator's band edges, were calculated once beforehand, and aren't among this design's timed runs.", "check_against_measurements": {"summary": "No measurement of wetting was found for these crystals, so the values are unchecked. On insulating oxides and halides, the same method's changes were 0.73 J/m² off, against 0.84 for predicting none.", "properties": {}}, "known_limit": "The work to part is the strained film's, while the metal's surface energy is the unstrained one. The contact angle, the cap on the work of adhesion and any interface energy therefore mix the two, and may be biased where the strain changes the film's area by over 5%, as it does in this cell. The size of that bias wasn't calculated.", "warnings": ["The film is perfectly ordered, and none of its elements is let gather at a face. Its contact angle is only formal."], "work_of_adhesion_J_per_m2": 1.69, "work_to_part_J_per_m2": 1.69, "work_to_part_before_sides_relax_J_per_m2": 2.85, "work_to_part_by_PET_MAD_J_per_m2": 1.13, "contact_angle_degrees": 93, "metal_surface_energy_J_per_m2": 1.78, "ceramic_surface_energy_mean_of_both_faces_J_per_m2": 1.82, "first_layer_above_highest_ceramic_atom_angstrom": 1.75, "first_layer_to_nearest_ceramic_atom": {"N–Si": {"least_angstrom": 1.84, "mean_angstrom": 2.81}, "N–Ti": {"least_angstrom": 2.13, "mean_angstrom": 2.74}, "Ti–Si": {"least_angstrom": 2.47, "mean_angstrom": 2.75}, "Ti–Ti": {"least_angstrom": 2.67, "mean_angstrom": 2.93}}, "in_the_top_angstrom_of_a_cell_of_the_bare_face": "4 Si and 4 Ti", "area_angstrom2": 97.0, "film_principal_strains": [0.0546, 0.0303], "angle_as_laid_between_film_shortest_in_plane_bond_and_face_shortest_repeat_degrees": 26.0, "k_mesh": [3, 3, 1], "crystals": ["TiSi is indexed in Pnma, with a = 6.490 Å, b = 3.627 Å, c = 4.982 Å, as DFT relaxed it. It started from the Materials Project's entry mp-7092, which PET-MAD relaxed first."], "structure_relaxed_by_PET_MAD": {"cell_angstrom": [[-9.734, 0.0, 0.0], [0.0, -9.964, 0.0], [0.0, 0.0, 27.571]], "elements": ["Si", "Si", "Si", "Si", "Ti", "Ti", "Ti", "Ti", "Ti", "Ti", "Ti", "Ti", "Si", "Si", "Si", "Si", "Si", "Si", "Si", "Si", "Ti", "Ti", "Ti", "Ti", "Ti", "Ti", "Ti", "Ti", "Si", "Si", "Si", "Si", "Si", "Si", "Si", "Si", "Ti", "Ti", "Ti", "Ti", "Ti", "Ti", "Ti", "Ti", "Si", "Si", "Si", "Si", "Si", "Si", "Si", "Si", "Ti", "Ti", "Ti", "Ti", "Ti", "Ti", "Ti", "Ti", "Si", "Si", "Si", "Si", "Ti", "Ti", "Ti", "Ti", "Ti", "Ti", "Ti", "Ti", "Ti", "Ti", "N", "N", "N", "N", "N", "N", "N", "N", "N", "N", "Ti", "Ti", "Ti", "Ti", "Ti", "Ti", "Ti", "Ti", "Ti", "Ti", "N", "N", "N", "N", "N", "N", "N", "N", "N", "N", "Ti", "Ti", "Ti", "Ti", "Ti", "Ti", "Ti", "Ti", "Ti", "Ti", "N", "N", "N", "N", "N", "N", "N", "N", "N", "N", "Ti", "Ti", "Ti", "Ti", "Ti", "Ti", "Ti", "Ti", "Ti", "Ti", "N", "N", "N", "N", "N", "N", "N", "N", "N", "N"], "positions_angstrom": [[-8.055, -4.233, 5.5], [-8.055, -9.215, 5.5], [-3.188, -3.242, 5.5], [-3.188, -8.224, 5.5], [-5.55, -4.381, 5.908], [-5.55, -9.362, 5.908], [-0.683, -3.094, 5.908], [-0.683, -8.076, 5.908], [-7.527, -1.845, 6.324], [-7.527, -6.827, 6.324], [-2.659, -0.648, 6.324], [-2.659, -5.629, 6.324], [-0.09, -0.666, 6.177], [-0.09, -5.647, 6.177], [-4.957, -1.827, 6.176], [-4.957, -6.809, 6.176], [-1.02, -4.307, 8.049], [-1.02, -9.289, 8.049], [-5.888, -3.167, 8.049], [-5.888, -8.148, 8.049], [-3.328, -3.128, 8.169], [-3.328, -8.11, 8.169], [-8.194, -4.345, 8.169], [-8.194, -9.326, 8.169], [-0.454, -1.851, 8.676], [-0.454, -6.833, 8.676], [-5.322, -0.64, 8.676], [-5.322, -5.622, 8.676], [-2.758, -0.722, 8.822], [-2.758, -5.704, 8.822], [-7.625, -1.769, 8.822], [-7.625, -6.751, 8.822], [-8.569, -3.224, 10.479], [-8.567, -8.191, 10.47], [-3.714, -4.236, 10.382], [-3.649, -9.271, 10.576], [-6.014, -3.124, 10.635], [-5.997, -8.143, 10.622], [-1.137, -4.374, 10.634], [-1.11, -9.348, 10.627], [-3.081, -1.858, 11.173], [-3.114, -6.847, 10.93], [-7.942, -0.634, 11.096], [-8.005, -5.635, 11.071], [-5.378, -0.71, 11.352], [-5.425, -5.719, 11.205], [-0.528, -1.779, 11.276], [-0.606, -6.874, 11.36], [-1.505, -3.153, 12.96], [-1.264, -8.236, 14.011], [-6.429, -4.375, 12.866], [-6.254, -9.148, 13.053], [-8.687, -3.225, 13.131], [-8.628, -8.161, 13.014], [-3.814, -4.306, 12.806], [-3.777, -9.335, 13.497], [-5.762, -2.118, 13.546], [-5.597, -6.621, 13.666], [-0.664, -0.77, 13.675], [-1.12, -5.523, 13.537], [-3.242, -1.884, 14.034], [-3.155, -6.878, 13.287], [-7.932, -0.726, 13.601], [-8.225, -5.748, 13.594], [-13.802, -4.043, 15.714], [-10.788, -3.148, 15.708], [-7.97, -1.979, 15.829], [-14.801, -0.979, 15.922], [-12.912, -7.056, 15.758], [-9.803, -6.335, 15.846], [-6.938, -4.751, 15.668], [-11.932, -0.077, 15.901], [-8.951, -9.182, 15.87], [-15.881, -8.211, 15.879], [-12.833, -2.1, 15.876], [-10.048, -1.081, 15.779], [-7.005, -0.077, 15.944], [-13.815, -9.086, 15.745], [-11.685, -5.144, 15.707], [-8.867, -3.868, 15.722], [-15.717, -2.9, 15.714], [-10.918, -8.113, 15.916], [-8.028, -7.32, 15.869], [-14.939, -6.121, 15.686], [-15.74, -3.073, 17.864], [-12.833, -2.139, 17.897], [-9.967, -1.137, 17.866], [-7.013, -0.102, 17.954], [-14.822, -6.041, 17.769], [-11.84, -5.089, 17.773], [-8.91, -4.044, 17.844], [-13.811, -9.027, 17.882], [-10.929, -8.076, 17.934], [-7.965, -7.071, 17.9], [-13.802, -4.096, 17.79], [-10.88, -3.117, 17.823], [-7.974, -2.073, 17.884], [-14.774, -1.088, 17.917], [-12.863, -7.049, 17.838], [-9.896, -6.083, 17.871], [-7.001, -5.046, 17.793], [-11.885, -0.106, 17.914], [-8.977, -9.102, 17.909], [-15.761, -8.055, 17.888], [-13.815, -4.083, 19.958], [-10.894, -3.087, 19.958], [-7.974, -2.091, 19.958], [-14.788, -1.094, 19.958], [-12.841, -7.072, 19.958], [-9.921, -6.076, 19.958], [-7.001, -5.08, 19.958], [-11.868, -0.098, 19.958], [-8.948, -9.065, 19.958], [-15.762, -8.069, 19.958], [-12.841, -2.091, 19.958], [-9.921, -1.094, 19.958], [-7.001, -0.098, 19.958], [-13.815, -9.065, 19.958], [-11.868, -5.08, 19.958], [-8.948, -4.083, 19.958], [-15.762, -3.087, 19.958], [-10.894, -8.069, 19.958], [-7.974, -7.072, 19.958], [-14.788, -6.076, 19.958], [-15.762, -3.087, 22.071], [-12.841, -2.091, 22.071], [-9.921, -1.094, 22.071], [-7.001, -0.098, 22.071], [-14.788, -6.076, 22.071], [-11.868, -5.08, 22.071], [-8.948, -4.083, 22.071], [-13.815, -9.065, 22.071], [-10.894, -8.069, 22.071], [-7.974, -7.072, 22.071], [-13.815, -4.083, 22.071], [-10.894, -3.087, 22.071], [-7.974, -2.091, 22.071], [-14.788, -1.094, 22.071], [-12.841, -7.072, 22.071], [-9.921, -6.076, 22.071], [-7.001, -5.08, 22.071], [-11.868, -0.098, 22.071], [-8.948, -9.065, 22.071], [-15.762, -8.069, 22.071]]}, "structure_relaxed_by_DFT": {"cell_angstrom": [[-9.734, 0.0, 0.0], [0.0, -9.964, 0.0], [0.0, 0.0, 27.571]], "elements": ["Si", "Si", "Si", "Si", "Ti", "Ti", "Ti", "Ti", "Ti", "Ti", "Ti", "Ti", "Si", "Si", "Si", "Si", "Si", "Si", "Si", "Si", "Ti", "Ti", "Ti", "Ti", "Ti", "Ti", "Ti", "Ti", "Si", "Si", "Si", "Si", "Si", "Si", "Si", "Si", "Ti", "Ti", "Ti", "Ti", "Ti", "Ti", "Ti", "Ti", "Si", "Si", "Si", "Si", "Si", "Si", "Si", "Si", "Ti", "Ti", "Ti", "Ti", "Ti", "Ti", "Ti", "Ti", "Si", "Si", "Si", "Si", "Ti", "Ti", "Ti", "Ti", "Ti", "Ti", "Ti", "Ti", "Ti", "Ti", "N", "N", "N", "N", "N", "N", "N", "N", "N", "N", "Ti", "Ti", "Ti", "Ti", "Ti", "Ti", "Ti", "Ti", "Ti", "Ti", "N", "N", "N", "N", "N", "N", "N", "N", "N", "N", "Ti", "Ti", "Ti", "Ti", "Ti", "Ti", "Ti", "Ti", "Ti", "Ti", "N", "N", "N", "N", "N", "N", "N", "N", "N", "N", "Ti", "Ti", "Ti", "Ti", "Ti", "Ti", "Ti", "Ti", "Ti", "Ti", "N", "N", "N", "N", "N", "N", "N", "N", "N", "N"], "positions_angstrom": [[-8.055, -4.233, 5.5], [-8.055, -9.215, 5.5], [-3.188, -3.242, 5.5], [-3.188, -8.224, 5.5], [-5.55, -4.381, 5.908], [-5.55, -9.362, 5.908], [-0.683, -3.094, 5.908], [-0.683, -8.076, 5.908], [-7.527, -1.845, 6.324], [-7.527, -6.827, 6.324], [-2.659, -0.648, 6.324], [-2.659, -5.629, 6.324], [-0.09, -0.666, 6.177], [-0.09, -5.647, 6.177], [-4.957, -1.827, 6.176], [-4.957, -6.809, 6.176], [-1.02, -4.307, 8.049], [-1.02, -9.289, 8.049], [-5.888, -3.167, 8.049], [-5.888, -8.148, 8.049], [-3.328, -3.128, 8.169], [-3.328, -8.11, 8.169], [-8.194, -4.345, 8.169], [-8.194, -9.326, 8.169], [-0.454, -1.851, 8.676], [-0.454, -6.833, 8.676], [-5.322, -0.64, 8.676], [-5.322, -5.622, 8.676], [-2.758, -0.722, 8.822], [-2.758, -5.704, 8.822], [-7.625, -1.769, 8.822], [-7.625, -6.751, 8.822], [-8.585, -3.218, 10.461], [-8.59, -8.187, 10.454], [-3.725, -4.252, 10.394], [-3.667, -9.276, 10.576], [-6.016, -3.13, 10.627], [-6.019, -8.142, 10.622], [-1.151, -4.367, 10.636], [-1.126, -9.348, 10.65], [-3.12, -1.87, 11.159], [-3.149, -6.853, 10.917], [-7.982, -0.629, 11.056], [-8.021, -5.627, 11.072], [-5.411, -0.7, 11.336], [-5.448, -5.715, 11.213], [-0.56, -1.791, 11.284], [-0.622, -6.869, 11.319], [-1.527, -3.18, 12.973], [-1.291, -8.24, 13.98], [-6.428, -4.355, 12.877], [-6.296, -9.154, 13.072], [-8.709, -3.21, 13.061], [-8.658, -8.151, 13.001], [-3.813, -4.327, 12.849], [-3.853, -9.314, 13.561], [-5.8, -2.071, 13.515], [-5.626, -6.613, 13.657], [-0.703, -0.789, 13.687], [-1.079, -5.545, 13.482], [-3.275, -1.888, 14.041], [-3.163, -6.872, 13.288], [-7.975, -0.729, 13.558], [-8.216, -5.75, 13.611], [-13.955, -3.986, 15.708], [-10.775, -3.176, 15.665], [-7.984, -1.989, 15.798], [-14.883, -0.975, 15.903], [-12.976, -7.008, 15.755], [-9.848, -6.352, 15.834], [-6.968, -4.78, 15.684], [-11.946, -0.046, 15.906], [-8.922, -9.195, 15.836], [-15.883, -8.194, 15.866], [-12.889, -2.083, 15.863], [-10.077, -1.081, 15.763], [-7.021, -0.065, 15.943], [-13.84, -9.092, 15.737], [-11.702, -5.138, 15.706], [-8.903, -3.88, 15.761], [-15.763, -2.91, 15.715], [-10.953, -8.104, 15.866], [-8.072, -7.306, 15.853], [-14.952, -6.12, 15.687], [-15.76, -3.049, 17.863], [-12.862, -2.145, 17.87], [-10.024, -1.14, 17.822], [-7.084, -0.118, 17.94], [-14.848, -6.018, 17.776], [-11.854, -5.069, 17.743], [-8.943, -4.059, 17.84], [-13.829, -9.032, 17.855], [-10.926, -8.082, 17.911], [-7.996, -7.063, 17.877], [-13.834, -4.091, 17.788], [-10.911, -3.116, 17.793], [-8.011, -2.074, 17.864], [-14.823, -1.088, 17.894], [-12.889, -7.045, 17.821], [-9.933, -6.076, 17.851], [-7.035, -5.05, 17.781], [-11.911, -0.1, 17.897], [-9.004, -9.102, 17.876], [-15.79, -8.054, 17.864], [-13.845, -4.08, 19.938], [-10.924, -3.084, 19.938], [-8.004, -2.087, 19.938], [-14.818, -1.091, 19.938], [-12.871, -7.069, 19.938], [-9.951, -6.073, 19.938], [-7.031, -5.076, 19.938], [-11.898, -0.095, 19.938], [-8.978, -9.062, 19.938], [-15.792, -8.066, 19.938], [-12.871, -2.088, 19.938], [-9.951, -1.091, 19.938], [-7.031, -0.095, 19.938], [-13.845, -9.062, 19.938], [-11.898, -5.076, 19.938], [-8.978, -4.08, 19.938], [-15.792, -3.084, 19.938], [-10.924, -8.066, 19.938], [-8.004, -7.069, 19.938], [-14.818, -6.073, 19.938], [-15.792, -3.084, 22.05], [-12.871, -2.088, 22.05], [-9.951, -1.091, 22.05], [-7.031, -0.095, 22.05], [-14.818, -6.073, 22.05], [-11.898, -5.076, 22.05], [-8.978, -4.08, 22.05], [-13.845, -9.062, 22.05], [-10.924, -8.066, 22.05], [-8.004, -7.069, 22.05], [-13.845, -4.08, 22.05], [-10.924, -3.084, 22.05], [-8.004, -2.087, 22.05], [-14.818, -1.091, 22.05], [-12.871, -7.069, 22.05], [-9.951, -6.073, 22.05], [-7.031, -5.076, 22.05], [-11.898, -0.095, 22.05], [-8.978, -9.062, 22.05], [-15.792, -8.066, 22.05]]}, "notes_on_the_results": {"warnings": ["The ceramic's highest atom, from which the height is taken, is one Si that stands 0.26 Å higher than the top of the bare face. It needn't have risen alone."]}, "run_times": ["search of a film's placings with PET-MAD (144 atoms): 92 s on 16 vCPUs (AMD EPYC).", "r²SCAN+rVV10 relaxation of a slab, 5 runs (64 to 144 atoms): 41 to 417 s each on 16 vCPUs (AMD EPYC, Intel Xeon)."]}